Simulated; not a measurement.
{"formula": "YBiCu2O2Se2", "space_group": "P4mm", "property": "effective masses", "method": {"name": "r²SCAN without spin–orbit coupling or phonons, as the bare bands' conductivity masses, averaged over each edge's carriers at 300 K", "program": "The DFT code and BoltzTraP2 26.3.1", "known_error": "Without spin–orbit coupling, masses in compounds of Tl, Pb, Bi, Po or At can be far off, and in our tests on two lead chalcogenides were about four times the measured ones or more."}, "notes": ["A carrier's mass is the harmonic mean over directions.", "The distance to the next band is the least at one k-point, among the states within 0.1 eV of the edge.", "Spin–orbit coupling on its heavy atoms can change the masses markedly.", "Coordinates of k are in the reciprocal axes of the conventional cell.", "The remaining notes are on the crystal's structure and ground state.", "r²SCAN binds monovalent Cu in oxides too weakly against divalent Cu and the metal, by about 0.1 eV for each Cu atom in our test against measurement. So it makes Cu₂O unstable against CuO and Cu, though the real one is stable.", "The ground state's two gaps alone don't show whether spin–orbit coupling has inverted the bands.", "r²SCAN puts Cu's and Ag's filled d levels too high, so such a compound's gap is typically 0.6 to 1.1 eV too narrow, and can close.", "With spin–orbit coupling a gap in r²SCAN is usually too narrow, unless the bands are inverted, so it needn't be nearer the real one than the gap without."], "structure": {"cell": {"a": 3.89, "c": 8.886}, "sites": [["Y", "1a", 0, 0, 0], ["Bi", "1b", 0.5, 0.5, 0.2677], ["Cu", "2c", 0.5, 0, 0.6434], ["O", "2c", 0.5, 0, 0.13], ["Se", "1a", 0, 0, 0.47], ["Se", "1b", 0.5, 0.5, 0.8236]], "relaxed_in": "r²SCAN", "starting_structure": "a calculated one from the Open Quantum Materials Database"}, "values": {"electron_mass_mₑ": 0.23, "electron_masses_by_direction_mₑ": {"in the ab plane": 0.18, "along c": 0.55}, "electron_density_of_states_mass_mₑ": 0.25, "effective_density_of_conduction_states_at_300_K_per_cm3": 3.1e+18, "conduction_bottom_at": "Z", "distance_to_the_next_conduction_band_eV": 1.37, "hole_mass_mₑ": 1.7, "hole_masses_by_direction_mₑ": {"in the ab plane": 1.4, "along c": 3.1}, "hole_density_of_states_mass_mₑ": 7.5, "effective_density_of_valence_states_at_300_K_per_cm3": 5.2e+20, "valence_top_at": "near k = (0.14, 0.14, 0)", "distance_to_the_next_valence_band_eV": 0.0}, "ground_state": {"method": "r²SCAN", "program": "dft", "energy_above_hull_meV_per_atom": 60, "magnetic_order": "none"}, "run_times": {"this_property": ["r²SCAN single point with band energies, 3 runs (8 atoms, 192 k-points): from 15 s (bands at 1 k-point) to 24 s (bands at 180 k-points) on 4 vCPUs (AMD EPYC), summing to 57 s.", "r²SCAN single point with band energies, 4 runs (8 atoms, 192 k-points): from 13 s (bands at 247 k-points) to 17 s (bands at 320 k-points) on 16 vCPUs (AMD EPYC), summing to 58 s.", "BoltzTraP2, band interpolation and Boltzmann transport (8 atoms, 3 bands, 697 irreducible k-points): 24 s on 4 vCPUs (AMD EPYC).", "Together these used 21 vCPU-minutes."]}}